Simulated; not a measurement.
{"material": "amorphous SiO₂/largely crystalline HfO₂ with an oxide layer of Ra", "family": "dipole layers between amorphous silica and largely crystalline hafnia", "design": {"dopant": "Ra", "codopant": null, "share": 50}, "added_cations_1e14_per_cm2": {"Ra": 7.26}, "method": "Learned potentials made this structure. NEP89 quenched the two films, and PET-MAD relaxed them, and then, with every mass set to 25 u, melted the middle of the stack at 5000 K, held it at 3200 K for 4.5 ps, cooled it to 1400 K in 9 ps and then to 100 K, and relaxed it. r²SCAN at 500 eV (PAW, Γ point, dipole correction) then relaxed it for up to 12 steps, towards 0.12 eV/Å. Atoms tagged 0 stayed where the potentials put them, and those tagged 2 moved as one body. The undoped stacks' and crystalline oxides' values were calculated beforehand in the DFT code, with the same PAW files. A threshold shift is the vacuum step of a blank, which is the same stack with a layer of HfO₂, less this stack's.", "check_against_measurements": "This method missed its check: for six elements, differences between mean shifts were 0.32 V off, where 0.25 was allowed and predicting no change gives 0.44. That supports a large change's direction, and not its size. The other quantities are unchecked. No measured shift was compared for Ra.", "limits": "There is no silicon channel, gate metal or fixed charge, and the layer was put at the interface by hand. The potentials have no explicit long-range electrostatics. PET-MAD's energies favour large dipoles more than r²SCAN's do, so it probably exaggerates differences between layers. The slab's free faces can set its gap. The melt's height is fixed by an assumed volume for each oxide, which the added thickness mostly repeats.", "note": "This is one small glass. Its step scatters from glass to glass by 0.6 to 1.2 V, depending on the layer, so only the mean of many is a prediction. A state's shares are as the DFT code divides it among the atoms, and another division would give other shares.", "zero_of_the_shifts": "The blank only adds HfO₂ to HfO₂, which should shift nothing, yet its vacuum step lies 0.26 ± 0.05 V from that of the stack with no layer, for an unknown cause. So the zero of these shifts is unsure by about that much, and those from the blank were mostly more negative than the measured ones.", "threshold_shift_of_all_cells_V": {"mean": -1.057, "standard_error": 0.083, "cells": 127, "mean_from_the_stack_with_no_layer": -0.793}, "r2SCAN": {"vacuum_step_hafnia_less_silica_eV": -0.313, "slab_gap_eV": 4.035, "highest_filled_state_shares": {"Si": 0.0, "O": 0.95, "Hf": 0.05, "Ra": 0.0}, "lowest_empty_state_shares": {"Si": 0.03, "O": 0.6, "Hf": 0.14, "Ra": 0.22}, "threshold_shift_V": -1.708, "largest_force_left_eV_per_angstrom": 0.067, "dopants": {"Ra": {"effective_coordination_number": 5.66, "oxygen_bond_angstrom": 2.756, "share_of_its_oxygens_on_Si": 0.35, "share_of_its_oxygens_on_Hf": 0.78}}, "Si_O_Si_bridges": 43, "oxygens_on_one_Si": 10, "O_O_bonds": 0}, "structure_from_the_learned_potentials": {"cell_angstrom": [10.5, 10.5, 30.0], "elements": "Si O O Si O O Si O O O O O O O O O O O Si Si O Si O O O O Si Si O O Si O O Si Si O Si O Si Si O O O O Si Si O O O O O O O Si Si O O O Si Si Si O O Si O O O Si O O O Si O Hf Hf O Hf O O O Hf O O Hf O O O O O O Hf Hf Hf O O O O Hf O Hf Hf O O Hf Hf O O Hf O Hf Hf O Hf O Hf O Hf O O O O O Hf O O Hf O O O Hf O O O O O O O O O O O Hf O Hf Ra Ra O Ra Ra O Ra O Ra O O Ra O O O Ra", "tags": "1101100101110010011011110110010001000101000001111001001000110110100010101112221221122122211212112222111212211222211211112211221211212112212211121111111111111111", "positions_angstrom": [[5.145, 9.71, 10.968], [3.462, 6.538, 9.935], [6.627, 9.704, 5.434], [10.31, 1.274, 10.87], [6.166, 5.874, 12.294], [6.718, 4.893, 7.628], [4.509, 2.993, 8.341], [5.872, 2.937, 9.19], [7.6, 8.615, 7.726], [0.036, 0.488, 12.221], [3.745, 5.133, 12.4], [6.531, 9.76, 10.054], [5.556, 5.339, 5.291], [1.045, 4.351, 5.951], [3.922, 9.845, 9.918], [8.348, 3.036, 8.291], [1.243, 9.675, 5.565], [7.551, 4.391, 10.377], [1.092, 8.284, 12.312], [0.204, 8.68, 6.341], [4.981, 8.143, 11.528], [8.877, 3.801, 11.126], [5.029, 0.189, 12.193], [10.352, 7.894, 13.309], [4.457, 6.346, 7.41], [8.921, 2.151, 10.99], [2.802, 5.856, 11.268], [7.862, 9.688, 6.511], [9.864, 2.401, 6.254], [1.92, 4.654, 10.665], [4.021, 10.445, 8.45], [7.293, 3.114, 5.843], [2.915, 6.08, 5.317], [0.934, 3.688, 9.829], [3.371, 5.82, 8.473], [4.822, 3.277, 6.761], [7.117, 3.914, 8.871], [10.371, 0.398, 9.524], [1.555, 5.878, 6.207], [6.405, 7.323, 11.577], [3.652, 4.265, 8.89], [3.831, 10.454, 5.33], [1.917, 5.953, 7.788], [3.85, 1.557, 8.54], [6.113, 4.17, 6.289], [6.151, 2.768, 14.963], [6.924, 7.217, 10.032], [1.899, 9.216, 13.416], [7.314, 8.186, 12.582], [1.891, 1.73, 6.183], [5.171, 9.845, 7.469], [1.071, 2.333, 10.751], [8.015, 0.734, 6.999], [0.844, 2.901, 6.688], [5.072, 5.205, 13.334], [9.223, 9.119, 5.833], [2.683, 10.059, 7.615], [0.941, 3.118, 8.301], [10.444, 9.276, 9.495], [7.478, 8.603, 9.346], [2.395, 0.167, 6.128], [2.01, 6.945, 12.129], [9.145, 4.116, 12.698], [8.362, 2.306, 6.82], [0.869, 8.744, 10.743], [4.749, 7.971, 5.411], [0.517, 7.113, 5.95], [4.431, 6.442, 5.796], [8.972, 8.761, 9.923], [0.293, 8.938, 7.948], [10.025, 4.39, 10.147], [5.069, 9.499, 5.87], [4.309, 9.284, 18.808], [0.989, 9.099, 20.572], [8.341, 7.356, 17.857], [3.712, 9.138, 22.89], [4.83, 7.389, 23.179], [6.195, 0.386, 24.651], [4.494, 0.432, 21.107], [3.711, 5.643, 22.89], [4.827, 0.388, 23.176], [5.502, 3.699, 13.75], [0.345, 1.964, 14.759], [7.493, 9.132, 24.28], [3.712, 2.14, 22.888], [7.338, 7.369, 19.812], [8.963, 5.635, 22.891], [6.239, 2.132, 22.693], [8.637, 0.382, 24.701], [1.807, 9.712, 16.358], [0.532, 8.506, 15.306], [2.245, 9.136, 24.284], [0.415, 5.665, 20.192], [3.388, 3.89, 24.703], [1.412, 4.736, 18.694], [7.324, 5.782, 16.736], [8.637, 3.881, 24.7], [4.827, 3.891, 23.176], [8.642, 7.384, 24.708], [7.49, 2.132, 24.277], [5.403, 6.621, 16.757], [9.945, 10.443, 20.967], [5.79, 3.396, 16.435], [2.242, 2.138, 24.279], [2.601, 8.581, 17.883], [0.946, 3.889, 24.652], [8.964, 9.132, 22.89], [8.444, 8.925, 20.56], [4.09, 8.078, 16.556], [10.081, 7.384, 23.182], [10.077, 3.884, 23.177], [0.993, 9.127, 22.699], [7.492, 5.633, 24.28], [1.62, 7.162, 16.698], [5.228, 9.245, 20.494], [3.394, 7.391, 24.709], [0.484, 5.526, 17.019], [6.974, 10.151, 20.052], [6.724, 8.188, 16.942], [4.875, 5.962, 18.512], [6.241, 9.13, 22.695], [6.2, 7.384, 24.653], [5.788, 5.66, 20.25], [10.202, 4.031, 21.001], [6.196, 3.887, 24.651], [2.242, 5.639, 24.282], [4.858, 7.345, 21.072], [0.989, 2.132, 22.695], [9.577, 9.747, 15.512], [9.822, 3.535, 14.675], [6.24, 5.634, 22.694], [9.27, 8.955, 18.757], [0.99, 5.632, 22.697], [10.063, 7.547, 21.048], [1.736, 7.532, 19.575], [3.388, 0.39, 24.701], [8.962, 2.131, 22.887], [9.679, 5.993, 18.656], [0.951, 7.383, 24.658], [0.946, 0.388, 24.652], [1.744, 10.18, 19.136], [7.566, 3.82, 17.383], [7.154, 4.494, 19.214], [10.078, 0.383, 23.177], [8.206, 0.136, 13.336], [2.686, 2.523, 20.381], [4.874, 4.039, 20.986], [7.731, 2.369, 20.558], [10.385, 0.919, 17.312], [7.903, 1.927, 17.973], [8.33, 6.395, 14.085], [9.522, 3.93, 16.719], [6.052, 0.234, 17.32], [0.664, 4.93, 15.063], [5.059, 6.137, 14.671], [2.376, 1.553, 13.102], [7.8, 2.912, 14.946], [5.712, 1.23, 14.84], [9.677, 7.145, 16.272], [4.364, 8.913, 14.139]]}, "structure_after_r2SCAN": {"cell_angstrom": [10.5, 10.5, 30.0], "elements": "Si O O Si O O Si O O O O O O O O O O O Si Si O Si O O O O Si Si O O Si O O Si Si O Si O Si Si O O O O Si Si O O O O O O O Si Si O O O Si Si Si O O Si O O O Si O O O Si O Hf Hf O Hf O O O Hf O O Hf O O O O O O Hf Hf Hf O O O O Hf O Hf Hf O O Hf Hf O O Hf O Hf Hf O Hf O Hf O Hf O O O O O Hf O O Hf O O O Hf O O O O O O O O O O O Hf O Hf Ra Ra O Ra Ra O Ra O Ra O O Ra O O O Ra", "tags": "1101100101110010011011110110010001000101000001111001001000110110100010101112221221122122211212112222111212211222211211112211221211212112212211121111111111111111", "positions_angstrom": [[5.174, 9.714, 10.919], [3.465, 6.568, 9.905], [6.627, 9.704, 5.434], [10.32, 1.309, 10.844], [6.2, 5.854, 12.172], [6.718, 4.893, 7.628], [4.509, 2.993, 8.341], [5.876, 2.929, 9.175], [7.6, 8.615, 7.726], [0.064, 0.454, 12.133], [3.741, 5.2, 12.348], [6.546, 9.777, 9.998], [5.556, 5.339, 5.291], [1.045, 4.351, 5.951], [3.924, 9.828, 9.895], [8.348, 3.036, 8.291], [1.243, 9.675, 5.565], [7.551, 4.419, 10.345], [1.128, 8.388, 12.224], [0.204, 8.68, 6.341], [4.977, 8.158, 11.476], [8.902, 3.849, 11.06], [5.067, 0.253, 12.086], [10.345, 8.107, 13.182], [4.457, 6.346, 7.41], [8.939, 2.197, 10.978], [2.776, 5.909, 11.242], [7.862, 9.688, 6.511], [9.864, 2.401, 6.254], [1.905, 4.714, 10.608], [4.021, 10.445, 8.45], [7.293, 3.114, 5.843], [2.915, 6.08, 5.317], [0.93, 3.725, 9.811], [3.371, 5.82, 8.473], [4.822, 3.277, 6.761], [7.117, 3.914, 8.871], [10.35, 0.459, 9.463], [1.555, 5.878, 6.207], [6.397, 7.34, 11.542], [3.652, 4.265, 8.89], [3.831, 10.454, 5.33], [1.917, 5.953, 7.788], [3.85, 1.557, 8.54], [6.113, 4.17, 6.289], [6.245, 2.818, 14.788], [6.95, 7.229, 10.004], [2.016, 9.277, 13.276], [7.263, 8.224, 12.552], [1.891, 1.73, 6.183], [5.171, 9.845, 7.469], [1.064, 2.384, 10.737], [8.015, 0.734, 6.999], [0.844, 2.901, 6.688], [5.108, 5.224, 13.223], [9.223, 9.119, 5.833], [2.683, 10.059, 7.615], [0.941, 3.118, 8.301], [10.458, 9.338, 9.478], [7.506, 8.614, 9.348], [2.395, 0.167, 6.128], [1.931, 6.972, 12.062], [9.226, 4.252, 12.574], [8.362, 2.306, 6.82], [0.958, 8.814, 10.639], [4.749, 7.971, 5.411], [0.517, 7.113, 5.95], [4.431, 6.442, 5.796], [9.002, 8.787, 9.911], [0.293, 8.938, 7.948], [10.01, 4.43, 10.028], [5.069, 9.499, 5.87], [4.384, 9.408, 18.538], [0.899, 9.151, 20.197], [8.474, 7.44, 17.642], [3.777, 9.157, 22.613], [4.895, 7.409, 22.902], [6.26, 0.406, 24.374], [4.571, 0.457, 20.853], [3.776, 5.662, 22.614], [4.892, 0.408, 22.899], [5.454, 3.692, 13.615], [0.574, 2.126, 14.566], [7.558, 9.151, 24.003], [3.777, 2.16, 22.612], [7.441, 7.375, 19.565], [9.028, 5.655, 22.614], [6.304, 2.152, 22.416], [8.702, 0.402, 24.424], [1.967, 9.832, 16.149], [0.622, 8.669, 15.127], [2.31, 9.156, 24.006], [0.503, 5.674, 19.936], [3.453, 3.909, 24.426], [1.526, 4.826, 18.421], [7.48, 5.841, 16.602], [8.702, 3.9, 24.423], [4.892, 3.91, 22.9], [8.707, 7.403, 24.43], [7.555, 2.151, 24.0], [5.544, 6.659, 16.566], [9.908, 10.523, 20.763], [5.894, 3.408, 16.276], [2.307, 2.158, 24.002], [2.698, 8.659, 17.642], [1.011, 3.908, 24.376], [9.029, 9.151, 22.613], [8.457, 8.911, 20.403], [4.198, 8.064, 16.409], [10.146, 7.403, 22.905], [10.142, 3.903, 22.9], [1.058, 9.146, 22.422], [7.558, 5.652, 24.003], [1.696, 7.279, 16.455], [5.26, 9.263, 20.223], [3.459, 7.41, 24.432], [0.57, 5.639, 16.782], [7.023, 10.111, 19.75], [6.872, 8.248, 16.675], [4.991, 5.97, 18.284], [6.306, 9.149, 22.418], [6.265, 7.403, 24.376], [5.883, 5.625, 20.013], [10.296, 4.037, 20.725], [6.261, 3.906, 24.374], [2.307, 5.658, 24.006], [4.944, 7.355, 20.807], [1.054, 2.152, 22.418], [9.699, 9.912, 15.414], [9.948, 3.613, 14.498], [6.305, 5.653, 22.418], [9.531, 8.947, 18.706], [1.055, 5.652, 22.42], [10.098, 7.503, 20.823], [1.795, 7.611, 19.295], [3.453, 0.409, 24.424], [9.027, 2.15, 22.61], [9.76, 6.026, 18.41], [1.016, 7.402, 24.381], [1.012, 0.408, 24.375], [1.819, 10.291, 18.931], [7.699, 3.842, 17.182], [7.249, 4.449, 19.023], [10.143, 0.402, 22.9], [8.23, 0.152, 13.273], [2.772, 2.438, 20.131], [4.911, 4.058, 20.734], [7.837, 2.241, 20.293], [10.581, 1.137, 17.157], [8.067, 1.966, 17.69], [8.416, 6.447, 13.994], [9.668, 3.966, 16.518], [6.2, 0.277, 17.115], [0.661, 5.122, 14.805], [5.176, 6.164, 14.539], [2.551, 1.541, 12.93], [7.87, 3.079, 14.703], [5.87, 1.266, 14.649], [9.774, 7.278, 16.084], [4.507, 9.04, 14.098]]}, "run_times": ["melt and quench of 2 cells with the learned potential PET-MAD, 64 runs (160 atoms): 1,939 to 7,159 s each on 4 vCPUs (AMD EPYC, Intel Xeon).", "r²SCAN relaxation, 127 runs (160 atoms): 325 to 2,593 s each on 16 vCPUs (AMD EPYC, Intel Xeon).", "HSE06 single point, 4 runs (160 atoms): 514 to 801 s each on 16 vCPUs (AMD EPYC, Intel Xeon)."]}